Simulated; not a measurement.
{"formula": "NaP2", "space_group": "C2/m", "property": "band gap", "method": {"name": "HSE06, without phonons or spin–orbit coupling, but for the values that name the coupling", "program": "dft", "known_error": "In our tests on 150 semiconductors to which it gave 1 to 4 eV, HSE06 missed the measured gap by 0.3 eV on average, and was up to about 1 eV too narrow in ionic ones."}, "notes": ["HSE06's band edges were sought on its k-mesh, at points where the ground state's bands lie at or near their edges, and where its own levels pointed to a narrower gap. So a place that symmetry doesn't fix is usually taken from those bands, and is only rough.", "Coordinates of k are in the reciprocal axes of the conventional cell."], "structure": {"cell": {"a": 12.906, "b": 3.334, "c": 6.016, "beta": 99.01}, "sites": [["Na", "4i", 0.1658, 0, 0.2309], ["P", "4i", 0.135, 0, 0.734], ["P", "4i", 0.4781, 0, 0.3132]], "relaxed_in": "r²SCAN", "starting_structure": "a calculated one from the Open Quantum Materials Database"}, "values": {"band_gap_eV": 1.41, "gap_type": "indirect", "valence_top_at": "near k = (0.99, 0.08, 0)", "conduction_bottom_at": "near k = (0, 0.36, 0)", "least_direct_gap_eV": 1.98, "least_direct_gap_at": "zone-boundary point k = (1, 0, 0)", "band_gap_with_spin_orbit_eV": 1.41}, "ground_state": {"method": "r²SCAN", "program": "dft", "energy_above_hull_meV_per_atom": 15, "band_gap_eV": 1.03, "magnetic_order": "none"}, "notes_on_the_results": {"notes": ["Spin–orbit coupling doesn't change the gap in r²SCAN on this structure, and so is taken not to change HSE06's."]}, "run_times": {"this_property": ["HSE06 single point with band energies (6 atoms, 128 k-points, bands at 2 k-points): 12 s on 16 vCPUs (AMD EPYC).", "r²SCAN+SOC single point with band energies (6 atoms, 80 k-points, with a search for the band edges over many further k-points): 6 s on 16 vCPUs (AMD EPYC).", "Together these used 4.8 vCPU-minutes.", "Of these, the runs added for a study of the band edges with spin–orbit coupling (methods run: r²SCAN+SOC) used 96 vCPU-seconds.", "A calculation may also rest on runs that weren't added for it."]}}